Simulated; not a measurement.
{"material": "amorphous Dy₀.₇Y₀.₃O₁.₅ on GaN", "family": "amorphous insulators on GaN and silicon carbide", "design": {"channel": "GaN", "host": "Dy", "guest": "Y", "share": 0.3, "nitrogen": 0}, "what": "one periodic stack of partly crystallised Dy₀.₇Y₀.₃O₁.₅ and GaN(0001), with two interfaces", "formula": "Dy28Ga120Y12H18N120O69", "method": "Quenched from the melt with the learned potential PET-MAD, and partly relaxed in r²SCAN (our DFT code) with the channel's inner planes held. The barriers use this stack's line-up, HSE06 edges for the channel, and dielectric-dependent PBE0 edges for the vibrating glass. The channel is two mirrored halves, whose backs are capped with hydrogen and face each other across a gap.", "check_against_measurements": {"summary": "Barriers for holes were compared with 18 photoemission values from three groups, mostly of simple oxides on GaN. A change of insulator within one group's values was 0.63 eV off, against 1.03 eV for predicting no change, but among the metal oxides alone it was hardly better than predicting no change. Barriers for electrons failed the same check (1.6 eV off, no better than no change), and oxynitrides, the interface's own dipole and the other properties are unchecked.", "properties": {"barrier for holes": {"bar": "missed, with an error in a change of 0.63 eV, where 0.5 was allowed and predicting no change gives 1.03", "least_change_taken_as_resolved": "0.65 eV"}}, "failed": {"barrier for electrons": "an error in a change of 1.63 eV, against a bar of 0.50 and 1.60 for predicting no change"}}, "known_limit": "Against 12 measured cases on GaN and SiC, ten of this method's conduction edges were within about 0.8 eV, as often high as low. MgO's was about 3 eV too low, and that of an oxide of Al and Ti 1.5 eV too high. So a change in the barrier for electrons between insulators was no better than predicting none. Where our DFT code holds a lanthanide's 4f shell in the core, it uses pslibrary's PAW files with an added f projector. That projector was set by agreement with VASP, so a repeat in VASP isn't wholly independent.", "caveats": ["The learned potential treated Dy as Y. DFT has Dy with its 4f shell in the core, so the edges leave out any 4f levels.", "By our own rule, a cell is partly crystallised if its cations' strongest Bragg peak is over half a perfect crystal's. Glassy ones have 0.15 to 0.4 of it, and some lie between.", "The hybrid's gaps of these glasses can miss those of real films by about 2 eV either way. Silica's is 9.9 eV against a measured 8.9 (Afanas'ev and Stesmans, 2000), and MgO's barriers on GaN are 2.3 eV for holes and 0.1 for electrons, against a measured 1.2 and 2.8 (Supardan and colleagues, 2019)."], "quench_ps": 13.8, "partly_crystallised": true, "strongest_bragg_peak_of_the_cations": 0.652, "barriers_ev": {"electrons": 0.865, "holes": 1.386}, "r2scan_gap_at_one_k_point_ev": 2.327, "largest_force_left_ev_angstrom": 0.07, "structure_from_learned_potential": {"lattice_angstrom": [[9.567, 5.524, 0.0], [-9.567, 5.524, 0.0], [0.0, 0.0, 45.609]], "sites_fractional": [["Ga", 0.9996, 0.4972, 0.6165], ["Ga", 0.1707, 0.8301, 0.6159], ["Ga", 0.0001, 0.0001, 0.6154], ["Ga", 0.1708, 0.3344, 0.6151], ["Ga", 0.3389, 0.6672, 0.6147], ["Ga", 0.3318, 0.1661, 0.6133], ["Ga", 0.5124, 0.5024, 0.6165], ["Ga", 0.6704, 0.8394, 0.6148], ["Ga", 0.505, 0.0074, 0.616], ["Ga", 0.6717, 0.3351, 0.615], ["Ga", 0.8404, 0.6693, 0.6154], ["Ga", 0.8382, 0.1668, 0.6137], ["N", 0.1689, 0.6632, 0.6017], ["N", 0.3352, 0.9992, 0.6013], ["N", 0.1659, 0.167, 0.6004], ["N", 0.3422, 0.5009, 0.602], ["N", 0.5019, 0.8375, 0.6014], ["N", 0.5032, 0.3333, 0.6013], ["N", 0.6727, 0.6711, 0.6017], ["N", 0.8363, 0.0003, 0.6], ["N", 0.6716, 0.1695, 0.6006], ["N", 0.8365, 0.5016, 0.601], ["N", 0.0062, 0.8352, 0.6015], ["N", 0.005, 0.3359, 0.601], ["Ga", 0.1665, 0.6659, 0.5587], ["Ga", 0.3336, 0.9993, 0.5585], ["Ga", 0.1659, 0.1665, 0.558], ["Ga", 0.3347, 0.4999, 0.5587], ["Ga", 0.5003, 0.8342, 0.5585], ["Ga", 0.5007, 0.3337, 0.5584], ["Ga", 0.6674, 0.6672, 0.5587], ["Ga", 0.8339, 0.9999, 0.5578], ["Ga", 0.667, 0.1669, 0.5582], ["Ga", 0.834, 0.5002, 0.5584], ["Ga", 0.001, 0.8338, 0.5587], ["Ga", 0.0009, 0.3342, 0.5584], ["N", 0.0, 0.5, 0.5442], ["N", 0.1667, 0.8333, 0.5442], ["N", 0.0, 0.0, 0.5442], ["N", 0.1667, 0.3333, 0.5442], ["N", 0.3333, 0.6667, 0.5442], ["N", 0.3333, 0.1667, 0.5442], ["N", 0.5, 0.5, 0.5442], ["N", 0.6667, 0.8333, 0.5442], ["N", 0.5, 0.0, 0.5442], ["N", 0.6667, 0.3333, 0.5442], ["N", 0.8333, 0.6667, 0.5442], ["N", 0.8333, 0.1667, 0.5442], ["Ga", 0.0, 0.5, 0.5013], ["Ga", 0.1667, 0.8333, 0.5013], ["Ga", 0.0, 0.0, 0.5013], ["Ga", 0.1667, 0.3333, 0.5013], ["Ga", 0.3333, 0.6667, 0.5013], ["Ga", 0.3333, 0.1667, 0.5013], ["Ga", 0.5, 0.5, 0.5013], ["Ga", 0.6667, 0.8333, 0.5013], ["Ga", 0.5, 0.0, 0.5013], ["Ga", 0.6667, 0.3333, 0.5013], ["Ga", 0.8333, 0.6667, 0.5013], ["Ga", 0.8333, 0.1667, 0.5013], ["N", 0.1667, 0.6667, 0.4873], ["N", 0.3333, 1.0, 0.4873], ["N", 0.1667, 0.1667, 0.4873], ["N", 0.3333, 0.5, 0.4873], ["N", 0.5, 0.8333, 0.4873], ["N", 0.5, 0.3333, 0.4873], ["N", 0.6667, 0.6667, 0.4873], ["N", 0.8333, 1.0, 0.4873], ["N", 0.6667, 0.1667, 0.4873], ["N", 0.8333, 0.5, 0.4873], ["N", 0.0, 0.8333, 0.4873], ["N", 1.0, 0.3333, 0.4873], ["Ga", 0.1667, 0.6667, 0.4443], ["Ga", 0.3333, 1.0, 0.4443], ["Ga", 0.1667, 0.1667, 0.4443], ["Ga", 0.3333, 0.5, 0.4443], ["Ga", 0.5, 0.8333, 0.4443], ["Ga", 0.5, 0.3333, 0.4443], ["Ga", 0.6667, 0.6667, 0.4443], ["Ga", 0.8333, 1.0, 0.4443], ["Ga", 0.6667, 0.1667, 0.4443], ["Ga", 0.8333, 0.5, 0.4443], ["Ga", 0.0, 0.8333, 0.4443], ["Ga", 1.0, 0.3333, 0.4443], ["N", 0.0, 0.5, 0.4303], ["N", 0.1667, 0.8333, 0.4303], ["N", 0.0, 0.0, 0.4303], ["N", 0.1667, 0.3333, 0.4303], ["N", 0.3333, 0.6667, 0.4303], ["N", 0.3333, 0.1667, 0.4303], ["N", 0.5, 0.5, 0.4303], ["N", 0.6667, 0.8333, 0.4303], ["N", 0.5, 0.0, 0.4303], ["N", 0.6667, 0.3333, 0.4303], ["N", 0.8333, 0.6667, 0.4303], ["N", 0.8333, 0.1667, 0.4303], ["Ga", 0.0, 0.5, 0.3874], ["Ga", 0.1667, 0.8333, 0.3874], ["Ga", 0.0, 0.0, 0.3874], ["Ga", 0.1667, 0.3333, 0.3874], ["Ga", 0.3333, 0.6667, 0.3874], ["Ga", 0.3333, 0.1667, 0.3874], ["Ga", 0.5, 0.5, 0.3874], ["Ga", 0.6667, 0.8333, 0.3874], ["Ga", 0.5, 0.0, 0.3874], ["Ga", 0.6667, 0.3333, 0.3874], ["Ga", 0.8333, 0.6667, 0.3874], ["Ga", 0.8333, 0.1667, 0.3874], ["N", 0.1667, 0.6667, 0.3734], ["N", 0.3333, 1.0, 0.3734], ["N", 0.1667, 0.1667, 0.3734], ["N", 0.3333, 0.5, 0.3734], ["N", 0.5, 0.8333, 0.3734], ["N", 0.5, 0.3333, 0.3734], ["N", 0.6667, 0.6667, 0.3734], ["N", 0.8333, 1.0, 0.3734], ["N", 0.6667, 0.1667, 0.3734], ["N", 0.8333, 0.5, 0.3734], ["N", 0.0, 0.8333, 0.3734], ["N", 1.0, 0.3333, 0.3734], ["H", 0.3333, 1.0, 0.351], ["H", 0.1667, 0.1667, 0.351], ["H", 0.3333, 0.5, 0.351], ["H", 0.5, 0.8333, 0.351], ["H", 0.6667, 0.6667, 0.351], ["H", 0.6667, 0.1667, 0.351], ["H", 0.8333, 0.5, 0.351], ["H", 0.0, 0.8333, 0.351], ["H", 1.0, 0.3333, 0.351], ["Ga", 0.0094, 0.5045, 0.9989], ["Ga", 0.1715, 0.8343, 0.9993], ["Ga", 0.0006, 0.0052, 0.9987], ["Ga", 0.1708, 0.3362, 0.9982], ["Ga", 0.3453, 0.6697, 0.9989], ["Ga", 0.3268, 0.1637, 0.9991], ["Ga", 0.5073, 0.5008, 0.9999], ["Ga", 0.6726, 0.8361, 1.0], ["Ga", 0.4994, 0.0055, 0.9991], ["Ga", 0.6635, 0.3321, 0.0002], ["Ga", 0.8383, 0.6685, 0.0095], ["Ga", 0.8308, 0.1695, 0.9986], ["N", 0.1748, 0.6688, 0.0136], ["N", 0.3327, 0.0006, 0.0143], ["N", 0.1652, 0.169, 0.0141], ["N", 0.3391, 0.501, 0.0135], ["N", 0.5063, 0.8394, 0.0133], ["N", 0.4972, 0.3307, 0.0141], ["N", 0.6708, 0.6693, 0.0154], ["N", 0.8352, 0.0046, 0.0138], ["N", 0.6669, 0.1688, 0.0144], ["N", 0.8372, 0.4994, 0.0138], ["N", 0.0045, 0.838, 0.014], ["N", 0.0019, 0.3349, 0.0129], ["Ga", 0.1682, 0.667, 0.0563], ["Ga", 0.3339, 0.0006, 0.0566], ["Ga", 0.167, 0.1677, 0.0565], ["Ga", 0.3333, 0.4998, 0.0563], ["Ga", 0.5005, 0.8345, 0.0563], ["Ga", 0.4989, 0.3324, 0.0566], ["Ga", 0.6648, 0.667, 0.0583], ["Ga", 0.8339, 0.0012, 0.0564], ["Ga", 0.6667, 0.1661, 0.0567], ["Ga", 0.8338, 0.4971, 0.0577], ["Ga", 0.0036, 0.8371, 0.0576], ["Ga", 0.0005, 0.3329, 0.056], ["N", 0.0, 0.5, 0.071], ["N", 0.1667, 0.8333, 0.071], ["N", 0.0, 0.0, 0.071], ["N", 0.1667, 0.3333, 0.071], ["N", 0.3333, 0.6667, 0.071], ["N", 0.3333, 0.1667, 0.071], ["N", 0.5, 0.5, 0.071], ["N", 0.6667, 0.8333, 0.071], ["N", 0.5, 0.0, 0.071], ["N", 0.6667, 0.3333, 0.071], ["N", 0.8333, 0.6667, 0.071], ["N", 0.8333, 0.1667, 0.071], ["Ga", 0.0, 0.5, 0.1139], ["Ga", 0.1667, 0.8333, 0.1139], ["Ga", 0.0, 0.0, 0.1139], ["Ga", 0.1667, 0.3333, 0.1139], ["Ga", 0.3333, 0.6667, 0.1139], ["Ga", 0.3333, 0.1667, 0.1139], ["Ga", 0.5, 0.5, 0.1139], ["Ga", 0.6667, 0.8333, 0.1139], ["Ga", 0.5, 0.0, 0.1139], ["Ga", 0.6667, 0.3333, 0.1139], ["Ga", 0.8333, 0.6667, 0.1139], ["Ga", 0.8333, 0.1667, 0.1139], ["N", 0.1667, 0.6667, 0.1279], ["N", 0.3333, 1.0, 0.1279], ["N", 0.1667, 0.1667, 0.1279], ["N", 0.3333, 0.5, 0.1279], ["N", 0.5, 0.8333, 0.1279], ["N", 0.5, 0.3333, 0.1279], ["N", 0.6667, 0.6667, 0.1279], ["N", 0.8333, 1.0, 0.1279], ["N", 0.6667, 0.1667, 0.1279], ["N", 0.8333, 0.5, 0.1279], ["N", 0.0, 0.8333, 0.1279], ["N", 1.0, 0.3333, 0.1279], ["Ga", 0.1667, 0.6667, 0.1708], ["Ga", 0.3333, 1.0, 0.1708], ["Ga", 0.1667, 0.1667, 0.1708], ["Ga", 0.3333, 0.5, 0.1708], ["Ga", 0.5, 0.8333, 0.1708], ["Ga", 0.5, 0.3333, 0.1708], ["Ga", 0.6667, 0.6667, 0.1708], ["Ga", 0.8333, 1.0, 0.1708], ["Ga", 0.6667, 0.1667, 0.1708], ["Ga", 0.8333, 0.5, 0.1708], ["Ga", 0.0, 0.8333, 0.1708], ["Ga", 1.0, 0.3333, 0.1708], ["N", 0.0, 0.5, 0.1849], ["N", 0.1667, 0.8333, 0.1849], ["N", 0.0, 0.0, 0.1849], ["N", 0.1667, 0.3333, 0.1849], ["N", 0.3333, 0.6667, 0.1849], ["N", 0.3333, 0.1667, 0.1849], ["N", 0.5, 0.5, 0.1849], ["N", 0.6667, 0.8333, 0.1849], ["N", 0.5, 0.0, 0.1849], ["N", 0.6667, 0.3333, 0.1849], ["N", 0.8333, 0.6667, 0.1849], ["N", 0.8333, 0.1667, 0.1849], ["Ga", 0.0, 0.5, 0.2278], ["Ga", 0.1667, 0.8333, 0.2278], ["Ga", 0.0, 0.0, 0.2278], ["Ga", 0.1667, 0.3333, 0.2278], ["Ga", 0.3333, 0.6667, 0.2278], ["Ga", 0.3333, 0.1667, 0.2278], ["Ga", 0.5, 0.5, 0.2278], ["Ga", 0.6667, 0.8333, 0.2278], ["Ga", 0.5, 0.0, 0.2278], ["Ga", 0.6667, 0.3333, 0.2278], ["Ga", 0.8333, 0.6667, 0.2278], ["Ga", 0.8333, 0.1667, 0.2278], ["N", 0.1667, 0.6667, 0.2418], ["N", 0.3333, 1.0, 0.2418], ["N", 0.1667, 0.1667, 0.2418], ["N", 0.3333, 0.5, 0.2418], ["N", 0.5, 0.8333, 0.2418], ["N", 0.5, 0.3333, 0.2418], ["N", 0.6667, 0.6667, 0.2418], ["N", 0.8333, 1.0, 0.2418], ["N", 0.6667, 0.1667, 0.2418], ["N", 0.8333, 0.5, 0.2418], ["N", 0.0, 0.8333, 0.2418], ["N", 1.0, 0.3333, 0.2418], ["H", 0.3333, 1.0, 0.2642], ["H", 0.1667, 0.1667, 0.2642], ["H", 0.3333, 0.5, 0.2642], ["H", 0.5, 0.8333, 0.2642], ["H", 0.6667, 0.6667, 0.2642], ["H", 0.6667, 0.1667, 0.2642], ["H", 0.8333, 0.5, 0.2642], ["H", 0.0, 0.8333, 0.2642], ["H", 1.0, 0.3333, 0.2642], ["Y", 0.7134, 0.1863, 0.6823], ["Dy", 0.0568, 0.4522, 0.7451], ["O", 0.9606, 0.3325, 0.901], ["O", 0.6594, 0.3348, 0.9603], ["O", 0.2368, 0.4929, 0.7766], ["O", 0.6683, 0.8505, 0.6551], ["Dy", 0.8856, 0.9511, 0.873], ["O", 0.8066, 0.5463, 0.9097], ["O", 0.9979, 0.0084, 0.9588], ["O", 0.317, 0.0634, 0.8334], ["Dy", 0.4733, 0.7022, 0.8697], ["O", 0.2221, 0.4997, 0.7133], ["O", 0.6772, 0.3352, 0.6558], ["Dy", 0.6166, 0.9141, 0.8085], ["O", 0.9106, 0.3224, 0.7797], ["Y", 0.3737, 0.4794, 0.9326], ["O", 0.6682, 0.3351, 0.7143], ["O", 0.5427, 0.5846, 0.7757], ["O", 0.0126, 0.5933, 0.7172], ["Dy", 0.7097, 0.6397, 0.8102], ["Y", 0.3608, 0.4892, 0.6807], ["O", 0.1498, 0.2751, 0.842], ["Y", 0.6176, 0.4457, 0.8797], ["Dy", 0.7494, 0.1527, 0.7526], ["Dy", 0.4105, 0.6378, 0.7458], ["O", 0.0672, 0.6191, 0.7775], ["O", 0.076, 0.0695, 0.7123], ["Dy", 0.3203, 0.3903, 0.8065], ["O", 0.6024, 0.0244, 0.7168], ["O", 0.1593, 0.8212, 0.9595], ["O", 0.0167, 0.8882, 0.849], ["O", 0.1783, 0.3432, 0.9576], ["O", 0.9987, 0.0009, 0.6558], ["Y", 0.3278, 0.9103, 0.8702], ["O", 0.5645, 0.0933, 0.7816], ["O", 0.4285, 0.8442, 0.8367], ["O", 0.3214, 0.5561, 0.836], ["O", 0.3008, 0.1416, 0.9595], ["Dy", 0.963, 0.6932, 0.8744], ["O", 0.0951, 0.6259, 0.8423], ["O", 0.9158, 0.3342, 0.8395], ["O", 0.798, 0.0515, 0.8407], ["O", 0.5481, 0.5217, 0.9608], ["Dy", 0.1281, 0.9591, 0.9294], ["Dy", 0.9054, 0.4867, 0.8109], ["O", 0.7865, 0.5491, 0.8448], ["Dy", 0.8343, 0.3845, 0.9329], ["O", 0.3318, 0.7849, 0.7153], ["Dy", 0.0127, 0.1844, 0.6823], ["Dy", 0.9584, 0.1898, 0.8087], ["O", 0.7043, 0.4377, 0.7881], ["O", 0.154, 0.773, 0.8987], ["O", 0.7888, 0.6429, 0.721], ["Y", 0.7244, 0.7298, 0.682], ["Dy", 0.4016, 0.9585, 0.7448], ["O", 0.7952, 0.0261, 0.7795], ["Dy", 0.4831, 0.2742, 0.6836], ["Dy", 0.1229, 0.4455, 0.8644], ["O", 0.5855, 0.6286, 0.9003], ["Dy", 0.7356, 0.6838, 0.9348], ["O", 0.0824, 0.1115, 0.897], ["Dy", 0.1666, 0.9866, 0.6786], ["Dy", 0.6022, 0.4539, 0.747], ["O", 0.988, 0.4938, 0.657], ["Dy", 0.4757, 0.189, 0.9328], ["Y", 0.2735, 0.196, 0.8697], ["O", 0.1798, 0.3383, 0.6557], ["O", 0.6896, 0.8281, 0.96], ["Y", 0.9943, 0.735, 0.7504], ["O", 0.1934, 0.9377, 0.7625], ["O", 0.4673, 0.8665, 0.898], ["O", 0.5253, 0.0315, 0.6563], ["O", 0.3477, 0.6636, 0.6559], ["O", 0.8164, 0.172, 0.9579], ["O", 0.647, 0.2595, 0.895], ["Dy", 0.2612, 0.6764, 0.8071], ["O", 0.4161, 0.2847, 0.7752], ["O", 0.8484, 0.1622, 0.6536], ["Y", 0.2072, 0.6768, 0.9345], ["O", 0.913, 0.7691, 0.7903], ["O", 0.4089, 0.3712, 0.7163], ["O", 0.0186, 0.5169, 0.9585], ["O", 0.3719, 0.6725, 0.9587], ["Y", 0.5121, 0.2298, 0.8075], ["Dy", 0.9934, 0.1787, 0.933], ["O", 0.3473, 0.0858, 0.7125], ["O", 0.6531, 0.7648, 0.8377], ["O", 0.4323, 0.8024, 0.7749], ["O", 0.903, 0.257, 0.7149], ["O", 0.317, 0.0589, 0.899], ["O", 0.9122, 0.823, 0.9063], ["O", 0.3161, 0.1594, 0.6535], ["O", 0.417, 0.3369, 0.9041], ["O", 0.4705, 0.3671, 0.8393], ["O", 0.1304, 0.1581, 0.7878], ["Dy", 0.6133, 0.9429, 0.9356], ["O", 0.8467, 0.6701, 0.656], ["Y", 0.8356, 0.513, 0.686], ["Dy", 0.2407, 0.162, 0.7438], ["Dy", 0.7807, 0.1893, 0.8739], ["O", 0.5341, 0.6864, 0.7054], ["O", 0.2773, 0.558, 0.8995], ["O", 0.7881, 0.0348, 0.9037], ["Y", 0.1128, 0.965, 0.8065], ["Dy", 0.5035, 0.8548, 0.6822], ["Dy", 0.1697, 0.6433, 0.6825], ["O", 0.5411, 0.5029, 0.6578], ["O", 0.1769, 0.8178, 0.6567], ["O", 0.4979, 0.0217, 0.9587]]}, "structure_after_r2scan": {"lattice_angstrom": [[9.567, 5.524, 0.0], [-9.567, 5.524, 0.0], [0.0, 0.0, 45.609]], "sites_fractional": [["Ga", 0.995, 0.4933, 0.6165], ["Ga", 0.168, 0.8272, 0.6158], ["Ga", 0.9977, 0.9988, 0.6149], ["Ga", 0.167, 0.3306, 0.6148], ["Ga", 0.3348, 0.6633, 0.6149], ["Ga", 0.3279, 0.1622, 0.6133], ["Ga", 0.5084, 0.4987, 0.6166], ["Ga", 0.6672, 0.8367, 0.6155], ["Ga", 0.5013, 0.0036, 0.616], ["Ga", 0.6675, 0.3313, 0.6152], ["Ga", 0.8379, 0.6673, 0.616], ["Ga", 0.8349, 0.1638, 0.6138], ["N", 0.1652, 0.6597, 0.6018], ["N", 0.3325, 0.9963, 0.6012], ["N", 0.1638, 0.1648, 0.6], ["N", 0.3392, 0.4979, 0.6022], ["N", 0.4986, 0.8339, 0.6017], ["N", 0.4998, 0.3301, 0.6016], ["N", 0.6697, 0.6683, 0.6022], ["N", 0.8324, 0.9972, 0.6001], ["N", 0.6685, 0.1666, 0.6008], ["N", 0.8325, 0.4989, 0.6013], ["N", 0.0034, 0.8328, 0.6017], ["N", 0.0014, 0.3327, 0.601], ["Ga", 0.1661, 0.6655, 0.5587], ["Ga", 0.3333, 0.999, 0.5584], ["Ga", 0.1658, 0.1664, 0.5579], ["Ga", 0.3345, 0.4996, 0.5588], ["Ga", 0.5, 0.8339, 0.5587], ["Ga", 0.5003, 0.3334, 0.5585], ["Ga", 0.6673, 0.6671, 0.559], ["Ga", 0.8333, 0.9995, 0.5579], ["Ga", 0.6667, 0.1667, 0.5583], ["Ga", 0.8335, 0.5001, 0.5586], ["Ga", 0.0006, 0.8333, 0.5587], ["Ga", 0.0004, 0.3338, 0.5584], ["N", 0.0, 0.5, 0.5442], ["N", 0.1667, 0.8333, 0.5442], ["N", 0.0, 0.0, 0.5442], ["N", 0.1667, 0.3333, 0.5442], ["N", 0.3333, 0.6667, 0.5442], ["N", 0.3333, 0.1667, 0.5442], ["N", 0.5, 0.5, 0.5442], ["N", 0.6667, 0.8333, 0.5442], ["N", 0.5, 0.0, 0.5442], ["N", 0.6667, 0.3333, 0.5442], ["N", 0.8333, 0.6667, 0.5442], ["N", 0.8333, 0.1667, 0.5442], ["Ga", 0.0, 0.5, 0.5013], ["Ga", 0.1667, 0.8333, 0.5013], ["Ga", 0.0, 0.0, 0.5013], ["Ga", 0.1667, 0.3333, 0.5013], ["Ga", 0.3333, 0.6667, 0.5013], ["Ga", 0.3333, 0.1667, 0.5013], ["Ga", 0.5, 0.5, 0.5013], ["Ga", 0.6667, 0.8333, 0.5013], ["Ga", 0.5, 0.0, 0.5013], ["Ga", 0.6667, 0.3333, 0.5013], ["Ga", 0.8333, 0.6667, 0.5013], ["Ga", 0.8333, 0.1667, 0.5013], ["N", 0.1667, 0.6667, 0.4873], ["N", 0.3333, 1.0, 0.4873], ["N", 0.1667, 0.1667, 0.4873], ["N", 0.3333, 0.5, 0.4873], ["N", 0.5, 0.8333, 0.4873], ["N", 0.5, 0.3333, 0.4873], ["N", 0.6667, 0.6667, 0.4873], ["N", 0.8333, 1.0, 0.4873], ["N", 0.6667, 0.1667, 0.4873], ["N", 0.8333, 0.5, 0.4873], ["N", 0.0, 0.8333, 0.4873], ["N", 1.0, 0.3333, 0.4873], ["Ga", 0.1667, 0.6667, 0.4443], ["Ga", 0.3333, 1.0, 0.4443], ["Ga", 0.1667, 0.1667, 0.4443], ["Ga", 0.3333, 0.5, 0.4443], ["Ga", 0.5, 0.8333, 0.4443], ["Ga", 0.5, 0.3333, 0.4443], ["Ga", 0.6667, 0.6667, 0.4443], ["Ga", 0.8333, 1.0, 0.4443], ["Ga", 0.6667, 0.1667, 0.4443], ["Ga", 0.8333, 0.5, 0.4443], ["Ga", 0.0, 0.8333, 0.4443], ["Ga", 1.0, 0.3333, 0.4443], ["N", 0.0, 0.5, 0.4303], ["N", 0.1667, 0.8333, 0.4303], ["N", 0.0, 0.0, 0.4303], ["N", 0.1667, 0.3333, 0.4303], ["N", 0.3333, 0.6667, 0.4303], ["N", 0.3333, 0.1667, 0.4303], ["N", 0.5, 0.5, 0.4303], ["N", 0.6667, 0.8333, 0.4303], ["N", 0.5, 0.0, 0.4303], ["N", 0.6667, 0.3333, 0.4303], ["N", 0.8333, 0.6667, 0.4303], ["N", 0.8333, 0.1667, 0.4303], ["Ga", 0.0, 0.5, 0.3874], ["Ga", 0.1667, 0.8333, 0.3874], ["Ga", 0.0, 0.0, 0.3874], ["Ga", 0.1667, 0.3333, 0.3874], ["Ga", 0.3333, 0.6667, 0.3874], ["Ga", 0.3333, 0.1667, 0.3874], ["Ga", 0.5, 0.5, 0.3874], ["Ga", 0.6667, 0.8333, 0.3874], ["Ga", 0.5, 0.0, 0.3874], ["Ga", 0.6667, 0.3333, 0.3874], ["Ga", 0.8333, 0.6667, 0.3874], ["Ga", 0.8333, 0.1667, 0.3874], ["N", 0.1667, 0.6667, 0.3734], ["N", 0.3333, 1.0, 0.3734], ["N", 0.1667, 0.1667, 0.3734], ["N", 0.3333, 0.5, 0.3734], ["N", 0.5, 0.8333, 0.3734], ["N", 0.5, 0.3333, 0.3734], ["N", 0.6667, 0.6667, 0.3734], ["N", 0.8333, 1.0, 0.3734], ["N", 0.6667, 0.1667, 0.3734], ["N", 0.8333, 0.5, 0.3734], ["N", 0.0, 0.8333, 0.3734], ["N", 1.0, 0.3333, 0.3734], ["H", 0.3333, 1.0, 0.351], ["H", 0.1667, 0.1667, 0.351], ["H", 0.3333, 0.5, 0.351], ["H", 0.5, 0.8333, 0.351], ["H", 0.6667, 0.6667, 0.351], ["H", 0.6667, 0.1667, 0.351], ["H", 0.8333, 0.5, 0.351], ["H", 0.0, 0.8333, 0.351], ["H", 1.0, 0.3333, 0.351], ["Ga", 0.0051, 0.5038, 0.9987], ["Ga", 0.1687, 0.8345, 0.9989], ["Ga", 0.9974, 0.0051, 0.9989], ["Ga", 0.1651, 0.3346, 0.9983], ["Ga", 0.3418, 0.6706, 0.9983], ["Ga", 0.3228, 0.1625, 0.9989], ["Ga", 0.5015, 0.4988, 0.9999], ["Ga", 0.6708, 0.8363, 1.0], ["Ga", 0.4974, 0.0058, 0.999], ["Ga", 0.6582, 0.3305, 0.9998], ["Ga", 0.8355, 0.6682, 0.0093], ["Ga", 0.8284, 0.1715, 0.9993], ["N", 0.1716, 0.6686, 0.0132], ["N", 0.3305, 0.0003, 0.0141], ["N", 0.1624, 0.1689, 0.0142], ["N", 0.3346, 0.5013, 0.0131], ["N", 0.5036, 0.8391, 0.0131], ["N", 0.4931, 0.3297, 0.0141], ["N", 0.6671, 0.6677, 0.015], ["N", 0.8324, 0.0051, 0.0139], ["N", 0.6633, 0.1688, 0.0146], ["N", 0.833, 0.4983, 0.0135], ["N", 0.0021, 0.838, 0.0139], ["N", 0.9997, 0.3362, 0.0134], ["Ga", 0.168, 0.667, 0.0561], ["Ga", 0.3337, 0.0006, 0.0565], ["Ga", 0.1667, 0.1677, 0.0565], ["Ga", 0.3326, 0.4999, 0.0561], ["Ga", 0.5, 0.8345, 0.0561], ["Ga", 0.4983, 0.3321, 0.0565], ["Ga", 0.6643, 0.6668, 0.0581], ["Ga", 0.8335, 0.0013, 0.0564], ["Ga", 0.6661, 0.1661, 0.0568], ["Ga", 0.8334, 0.4968, 0.0574], ["Ga", 0.0035, 0.8372, 0.0575], ["Ga", 0.0004, 0.3332, 0.0562], ["N", 0.0, 0.5, 0.071], ["N", 0.1667, 0.8333, 0.071], ["N", 0.0, 0.0, 0.071], ["N", 0.1667, 0.3333, 0.071], ["N", 0.3333, 0.6667, 0.071], ["N", 0.3333, 0.1667, 0.071], ["N", 0.5, 0.5, 0.071], ["N", 0.6667, 0.8333, 0.071], ["N", 0.5, 0.0, 0.071], ["N", 0.6667, 0.3333, 0.071], ["N", 0.8333, 0.6667, 0.071], ["N", 0.8333, 0.1667, 0.071], ["Ga", 0.0, 0.5, 0.1139], ["Ga", 0.1667, 0.8333, 0.1139], ["Ga", 0.0, 0.0, 0.1139], ["Ga", 0.1667, 0.3333, 0.1139], ["Ga", 0.3333, 0.6667, 0.1139], ["Ga", 0.3333, 0.1667, 0.1139], ["Ga", 0.5, 0.5, 0.1139], ["Ga", 0.6667, 0.8333, 0.1139], ["Ga", 0.5, 0.0, 0.1139], ["Ga", 0.6667, 0.3333, 0.1139], ["Ga", 0.8333, 0.6667, 0.1139], ["Ga", 0.8333, 0.1667, 0.1139], ["N", 0.1667, 0.6667, 0.1279], ["N", 0.3333, 1.0, 0.1279], ["N", 0.1667, 0.1667, 0.1279], ["N", 0.3333, 0.5, 0.1279], ["N", 0.5, 0.8333, 0.1279], ["N", 0.5, 0.3333, 0.1279], ["N", 0.6667, 0.6667, 0.1279], ["N", 0.8333, 1.0, 0.1279], ["N", 0.6667, 0.1667, 0.1279], ["N", 0.8333, 0.5, 0.1279], ["N", 0.0, 0.8333, 0.1279], ["N", 1.0, 0.3333, 0.1279], ["Ga", 0.1667, 0.6667, 0.1708], ["Ga", 0.3333, 1.0, 0.1708], ["Ga", 0.1667, 0.1667, 0.1708], ["Ga", 0.3333, 0.5, 0.1708], ["Ga", 0.5, 0.8333, 0.1708], ["Ga", 0.5, 0.3333, 0.1708], ["Ga", 0.6667, 0.6667, 0.1708], ["Ga", 0.8333, 1.0, 0.1708], ["Ga", 0.6667, 0.1667, 0.1708], ["Ga", 0.8333, 0.5, 0.1708], ["Ga", 0.0, 0.8333, 0.1708], ["Ga", 1.0, 0.3333, 0.1708], ["N", 0.0, 0.5, 0.1849], ["N", 0.1667, 0.8333, 0.1849], ["N", 0.0, 0.0, 0.1849], ["N", 0.1667, 0.3333, 0.1849], ["N", 0.3333, 0.6667, 0.1849], ["N", 0.3333, 0.1667, 0.1849], ["N", 0.5, 0.5, 0.1849], ["N", 0.6667, 0.8333, 0.1849], ["N", 0.5, 0.0, 0.1849], ["N", 0.6667, 0.3333, 0.1849], ["N", 0.8333, 0.6667, 0.1849], ["N", 0.8333, 0.1667, 0.1849], ["Ga", 0.0, 0.5, 0.2278], ["Ga", 0.1667, 0.8333, 0.2278], ["Ga", 0.0, 0.0, 0.2278], ["Ga", 0.1667, 0.3333, 0.2278], ["Ga", 0.3333, 0.6667, 0.2278], ["Ga", 0.3333, 0.1667, 0.2278], ["Ga", 0.5, 0.5, 0.2278], ["Ga", 0.6667, 0.8333, 0.2278], ["Ga", 0.5, 0.0, 0.2278], ["Ga", 0.6667, 0.3333, 0.2278], ["Ga", 0.8333, 0.6667, 0.2278], ["Ga", 0.8333, 0.1667, 0.2278], ["N", 0.1667, 0.6667, 0.2418], ["N", 0.3333, 1.0, 0.2418], ["N", 0.1667, 0.1667, 0.2418], ["N", 0.3333, 0.5, 0.2418], ["N", 0.5, 0.8333, 0.2418], ["N", 0.5, 0.3333, 0.2418], ["N", 0.6667, 0.6667, 0.2418], ["N", 0.8333, 1.0, 0.2418], ["N", 0.6667, 0.1667, 0.2418], ["N", 0.8333, 0.5, 0.2418], ["N", 0.0, 0.8333, 0.2418], ["N", 1.0, 0.3333, 0.2418], ["H", 0.3333, 1.0, 0.2642], ["H", 0.1667, 0.1667, 0.2642], ["H", 0.3333, 0.5, 0.2642], ["H", 0.5, 0.8333, 0.2642], ["H", 0.6667, 0.6667, 0.2642], ["H", 0.6667, 0.1667, 0.2642], ["H", 0.8333, 0.5, 0.2642], ["H", 0.0, 0.8333, 0.2642], ["H", 1.0, 0.3333, 0.2642], ["Y", 0.7015, 0.1755, 0.6824], ["Dy", 0.0374, 0.4432, 0.745], ["O", 0.938, 0.3196, 0.9008], ["O", 0.6445, 0.3298, 0.9599], ["O", 0.2143, 0.4835, 0.7765], ["O", 0.6581, 0.8424, 0.6559], ["Dy", 0.8633, 0.9441, 0.8742], ["O", 0.7844, 0.5351, 0.9092], ["O", 0.9873, 0.0059, 0.9591], ["O", 0.291, 0.0529, 0.8334], ["Dy", 0.4452, 0.6884, 0.8688], ["O", 0.2033, 0.4852, 0.713], ["O", 0.6652, 0.3259, 0.6562], ["Dy", 0.5934, 0.9041, 0.8086], ["O", 0.8907, 0.3151, 0.7799], ["Y", 0.3544, 0.4688, 0.9321], ["O", 0.6541, 0.3219, 0.7152], ["O", 0.5189, 0.5697, 0.7752], ["O", 0.9998, 0.5884, 0.7169], ["Dy", 0.6853, 0.6287, 0.8097], ["Y", 0.3471, 0.4779, 0.6812], ["O", 0.1252, 0.2642, 0.8417], ["Y", 0.5948, 0.4345, 0.8792], ["Dy", 0.7281, 0.1477, 0.7528], ["Dy", 0.3895, 0.627, 0.7458], ["O", 0.0447, 0.6095, 0.7774], ["O", 0.0586, 0.0563, 0.712], ["Dy", 0.2946, 0.3759, 0.8059], ["O", 0.5846, 0.0135, 0.7172], ["O", 0.1552, 0.8214, 0.9591], ["O", 0.9879, 0.8771, 0.8485], ["O", 0.1624, 0.3372, 0.9576], ["O", 0.9956, 0.0041, 0.6549], ["Y", 0.2974, 0.8965, 0.8695], ["O", 0.5415, 0.0821, 0.782], ["O", 0.4039, 0.8327, 0.8371], ["O", 0.2951, 0.5431, 0.8356], ["O", 0.2896, 0.1355, 0.9595], ["Dy", 0.9364, 0.684, 0.8743], ["O", 0.0731, 0.618, 0.8426], ["O", 0.8906, 0.3238, 0.8395], ["O", 0.7729, 0.0407, 0.8411], ["O", 0.5285, 0.513, 0.9604], ["Dy", 0.1098, 0.9497, 0.9292], ["Dy", 0.883, 0.4783, 0.8108], ["O", 0.7616, 0.5395, 0.8444], ["Dy", 0.8245, 0.3808, 0.9337], ["O", 0.3182, 0.7715, 0.716], ["Dy", 0.0033, 0.1797, 0.6825], ["Dy", 0.9337, 0.1794, 0.8089], ["O", 0.6803, 0.4246, 0.7886], ["O", 0.1261, 0.7654, 0.899], ["O", 0.7678, 0.6257, 0.7212], ["Y", 0.702, 0.71, 0.682], ["Dy", 0.3826, 0.9462, 0.7452], ["O", 0.7724, 0.0189, 0.7796], ["Dy", 0.4693, 0.2594, 0.6844], ["Dy", 0.0977, 0.4333, 0.8639], ["O", 0.5633, 0.6245, 0.9006], ["Dy", 0.7142, 0.6711, 0.9345], ["O", 0.0588, 0.1012, 0.8967], ["Dy", 0.1522, 0.9771, 0.6781], ["Dy", 0.5823, 0.4409, 0.7472], ["O", 0.9762, 0.4852, 0.6569], ["Dy", 0.4613, 0.179, 0.9323], ["Y", 0.2513, 0.1866, 0.8696], ["O", 0.1702, 0.3307, 0.6553], ["O", 0.6813, 0.8224, 0.9602], ["Y", 0.9736, 0.7261, 0.7499], ["O", 0.1731, 0.9279, 0.7625], ["O", 0.4224, 0.8389, 0.899], ["O", 0.515, 0.0226, 0.6564], ["O", 0.3365, 0.6545, 0.6561], ["O", 0.8179, 0.1892, 0.9594], ["O", 0.6197, 0.2487, 0.8926], ["Dy", 0.2379, 0.6649, 0.8068], ["O", 0.3949, 0.2724, 0.7757], ["O", 0.8395, 0.1566, 0.6538], ["Y", 0.1963, 0.6751, 0.9327], ["O", 0.8893, 0.7551, 0.7898], ["O", 0.3906, 0.3545, 0.7161], ["O", 0.0079, 0.5186, 0.9582], ["O", 0.3679, 0.6804, 0.9575], ["Y", 0.4908, 0.2193, 0.8081], ["Dy", 0.974, 0.1703, 0.9337], ["O", 0.33, 0.0721, 0.7126], ["O", 0.6232, 0.7509, 0.8365], ["O", 0.4111, 0.7908, 0.7754], ["O", 0.8871, 0.2481, 0.7154], ["O", 0.296, 0.0494, 0.8987], ["O", 0.891, 0.8143, 0.9065], ["O", 0.3061, 0.1489, 0.6534], ["O", 0.3963, 0.3281, 0.904], ["O", 0.445, 0.356, 0.8393], ["O", 0.1087, 0.1483, 0.7878], ["Dy", 0.5732, 0.9062, 0.9353], ["O", 0.8403, 0.666, 0.6567], ["Y", 0.8218, 0.5022, 0.6861], ["Dy", 0.2221, 0.1471, 0.7438], ["Dy", 0.757, 0.1789, 0.8745], ["O", 0.5154, 0.6734, 0.7057], ["O", 0.2525, 0.5419, 0.8992], ["O", 0.7564, 0.0211, 0.9049], ["Y", 0.0883, 0.9537, 0.8063], ["Dy", 0.49, 0.845, 0.6827], ["Dy", 0.157, 0.6345, 0.6822], ["O", 0.5317, 0.4967, 0.6584], ["O", 0.1699, 0.8112, 0.6566], ["O", 0.4942, 0.0193, 0.9584]]}, "definitions": "The barrier for holes is the channel's valence edge less the insulator's, and that for electrons is the insulator's conduction edge less the channel's. By our own rule, the glass's valence edge passes over one filled level for every 20 anions, which in oxides usually puts it 0.2 to 0.7 eV under the highest, and with nitrogen can put it further. Its conduction edge passes over up to as many empty levels that are spread over fewer than ten atoms.", "run_times": ["r²SCAN and HSE06 on the channel's crystal in our DFT code (4 atoms): 11 s on 16 vCPUs (Intel Xeon).", "melt, quench and vibrations of the glass with PET-MAD, 6 runs (100 atoms): 1,499 to 1,558 s each on 4 vCPUs (AMD EPYC).", "r²SCAN relaxation of the glass in our DFT code, 6 runs (100 atoms): 156 to 472 s each on 16 vCPUs (Intel Xeon).", "levels of the glass in our DFT code, once with HSE06 and twice with dielectric-dependent PBE0, 6 runs (100 atoms): 427 to 939 s each on 16 vCPUs (Intel Xeon).", "melt and quench of the insulator on the channel with PET-MAD, 10 runs (277 atoms): 1,023 to 1,332 s each on 16 vCPUs (AMD EPYC, Intel Xeon).", "r²SCAN relaxation of the stack in our DFT code, 10 runs (367 atoms): 448 to 1,410 s each on 16 vCPUs (Intel Xeon)."]}